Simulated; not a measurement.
{"formula": "C14H11NO4S", "space_group": "P-1", "property": "relaxed structure and formation energy", "method": {"name": "r²SCAN+rVV10", "program": "dft", "known_error": "On molecular and organic crystals with hydrogen in our tests, none with a Hubbard U, it put 14 formation energies 0.1 eV per atom below their measured enthalpies, and made volumes 5% too small, on average. Its competing phases and elements may have used any of our builds. Put on one zero, their energies agreed within 0.13 meV per atom in nine of ten, but about one magnetic run in fifty ended in another state."}, "notes": ["The hull is built from a list of measured and predicted phases of these elements, in the same method. Most of those were relaxed by a learned potential and then loosely by DFT, which in a few left the potential's cell as it was.", "The formation energy leaves out zero-point energy, which matters with so much hydrogen.", "The cohesive energy is relative to free atoms, and not to free molecules.", "An organic compound can lie far above the hull and still keep, since its bonds change only over high barriers.", "The groups are judged by their atoms' distances, and leave out bonds to metals.", "A label such as C1 counts that element's sites, in the structure's order.", "The formation energy is relative to graphite, H₂ molecules, O₂ molecules, N₂ molecules and orthorhombic S₈.", "Our list of phases has no other structure of this formula, so none was compared.", "In a crystal of molecules, the gap in r²SCAN+rVV10 was typically 35 to 45% narrower than by G₀W₀ in our tests."], "values": {"formation_energy_eV_per_atom": -0.182, "energy_above_hull_meV_per_atom": 287, "cohesive_energy_eV_per_atom": 5.11, "band_gap_eV": 2.5, "gap_is_direct": true, "least_direct_gap_eV": 2.5, "density_g_per_cm3": 1.53, "volume_Å3_per_atom": 10.11, "magnetic_order": "none", "covalent_groups_of_non_metals_per_formula_unit": {"C14H11NO4S": 1}, "dimensions_of_bonding": 0, "is_polar": false, "nearest_neighbours_Å": {"C–H": 1.08, "C–N": 1.29, "C–O": 1.32, "C–C": 1.38, "O–S": 1.44}, "neighbours": {"C1, C2, C3, C4, C5, C7, C8 and C10": "1 H at 1.08 Å and 2 C at 1.38 to 1.40 Å (C–C–C 117 to 121°)", "C6 and C11": "1 O at 1.35 to 1.41 Å and 2 C at 1.38 to 1.40 Å", "C9": "2 C at 1.38 and 1.39 Å (122° apart) and 1 S at 1.78 Å", "C12": "3 C (1 at 1.38, 1 at 1.39 and 1 at 1.47 Å)", "C13": "3 H (1 at 1.08 and 2 at 1.09 Å) and 1 O at 1.43 Å", "C14": "1 N at 1.29 Å, 1 O at 1.32 Å and 1 C at 1.47 Å", "H1, H2, H3, H4, H5, H6, H7, H8, H9, H10 and H11": "1 C at 1.08 to 1.09 Å", "O1 and O4": "2 C at 1.32 to 1.43 Å (117 to 118° apart)", "O2 and O3": "1 S at 1.44 Å", "N": "1 C at 1.29 Å and 1 S at 1.66 Å (C–N–S 109°)", "S": "2 O at 1.44 Å (117° apart), 1 N at 1.66 Å and 1 C at 1.78 Å"}, "lowest_mixture_of_other_formulas": [{"formula": "C", "share_of_atoms": 0.446}, {"formula": "H2O", "space_group": "R-3", "share_of_atoms": 0.323, "formation_energy_eV_per_atom": -1.067, "structure_is_from": "the Materials Project"}, {"formula": "(NH4)2CO3·H2O", "space_group": "Pnma", "share_of_atoms": 0.091, "formation_energy_eV_per_atom": -0.855, "structure_is_from": "OQMD"}, {"formula": "(NH4)2S5", "space_group": "P2_1/c", "share_of_atoms": 0.081, "formation_energy_eV_per_atom": -0.3, "structure_is_from": "the Materials Project"}, {"formula": "(NH4)2S", "space_group": "Fm-3m", "share_of_atoms": 0.059, "formation_energy_eV_per_atom": -0.377, "structure_is_from": "OQMD"}], "energy_above_that_mixture_meV_per_atom": 287}, "structure": {"cell": {"a": 8.144, "b": 8.648, "c": 10.074, "alpha": 99.34, "beta": 93.1, "gamma": 115.25}, "sites": [["C", "2i", 0.0206, 0.2277, 0.0395], ["C", "2i", 0.0185, 0.5309, 0.8298], ["C", "2i", 0.0289, 0.2819, 0.4694], ["C", "2i", 0.0546, 0.8924, 0.3578], ["C", "2i", 0.0901, 0.691, 0.9213], ["C", "2i", 0.1051, 0.8349, 0.4681], ["C", "2i", 0.1287, 0.1647, 0.6889], ["C", "2i", 0.166, 0.5525, 0.2257], ["C", "2i", 0.202, 0.3102, 0.0976], ["C", "2i", 0.2132, 0.3398, 0.5173], ["C", "2i", 0.2598, 0.2804, 0.6255], ["C", "2i", 0.274, 0.4692, 0.1895], ["C", "2i", 0.3467, 0.8493, 0.6214], ["C", "2i", 0.4672, 0.5215, 0.2373], ["H", "2i", 0.0081, 0.6726, 0.6159], ["H", "2i", 0.0365, 0.894, 0.0345], ["H", "2i", 0.1082, 0.4713, 0.8022], ["H", "2i", 0.1607, 0.9828, 0.3105], ["H", "2i", 0.1721, 0.1211, 0.7731], ["H", "2i", 0.2246, 0.6778, 0.2955], ["H", "2i", 0.2334, 0.7532, 0.9649], ["H", "2i", 0.2948, 0.7074, 0.6064], ["H", "2i", 0.3021, 0.8973, 0.7131], ["H", "2i", 0.3195, 0.4312, 0.4707], ["H", "2i", 0.4952, 0.911, 0.6318], ["O", "2i", 0.2875, 0.8982, 0.506], ["O", "2i", 0.343, 0.0935, 0.1381], ["O", "2i", 0.4367, 0.2453, 0.9492], ["O", "2i", 0.4465, 0.3329, 0.6704], ["N", "2i", 0.4602, 0.5799, 0.8093], ["S", "2i", 0.3826, 0.2473, 0.0829]], "relaxed_in": "r²SCAN+rVV10", "before_relaxation": {"source": "a measured one from the Crystallography Open Database", "space_group": "P-1", "cell": {"a": 8.179, "b": 8.925, "c": 10.301, "alpha": 98.45, "beta": 94.06, "gamma": 115.89}, "sites": [["C", "2i", 0.0127, 0.2356, 0.0444], ["C", "2i", 0.0261, 0.5333, 0.8308], ["C", "2i", 0.0316, 0.2785, 0.4704], ["C", "2i", 0.0503, 0.8876, 0.359], ["C", "2i", 0.0971, 0.6878, 0.9198], ["C", "2i", 0.102, 0.8335, 0.4679], ["C", "2i", 0.1331, 0.1691, 0.6874], ["C", "2i", 0.1577, 0.5498, 0.2249], ["C", "2i", 0.1948, 0.3178, 0.1029], ["C", "2i", 0.2156, 0.335, 0.5183], ["C", "2i", 0.2625, 0.2793, 0.6252], ["C", "2i", 0.2668, 0.4717, 0.1912], ["C", "2i", 0.3468, 0.8503, 0.6195], ["C", "2i", 0.4611, 0.5231, 0.2399], ["H", "2i", 0.004, 0.6662, 0.6042], ["H", "2i", 0.0102, 0.8482, 0.0067], ["H", "2i", 0.1056, 0.4708, 0.8073], ["H", "2i", 0.1444, 0.9662, 0.3134], ["H", "2i", 0.1691, 0.1205, 0.7563], ["H", "2i", 0.2063, 0.6541, 0.2818], ["H", "2i", 0.2433, 0.761, 0.9649], ["H", "2i", 0.2708, 0.698, 0.619], ["H", "2i", 0.2911, 0.8831, 0.7227], ["H", "2i", 0.3111, 0.4128, 0.4764], ["H", "2i", 0.4916, 0.9037, 0.6288], ["O", "2i", 0.2854, 0.8959, 0.5048], ["O", "2i", 0.3336, 0.1085, 0.1443], ["O", "2i", 0.4303, 0.259, 0.9617], ["O", "2i", 0.4515, 0.3325, 0.6708], ["N", "2i", 0.4668, 0.5738, 0.8027], ["S", "2i", 0.3748, 0.2582, 0.0905]]}}, "measured": ["The calculation began from the structure of COD 2004851 (Brigas and Johnstone, Acta Crystallographica C, 1996, doi:10.1107/S0108270195016507)."], "notes_on_the_results": {"notes": ["DFT reaches this structure both by itself and after a learned potential has taken the relaxation's first steps. No distortion of lower symmetry was looked for, except any that an order of spins or orbitals brings, so the crystal may be unstable against one.", "Its volume ends 5% smaller than in the measured structure from which it began. The calculation leaves out thermal and zero-point expansion.", "The strongest bonds, judged by their lengths, form separate C₁₄H₁₁O₄NS groups, and the shortest contact between those is H–H at 2.34 Å. Between atoms other than H it is C–O at 2.87 Å.", "No moments survive from a start with parallel spins.", "The band gap is direct, at the zone-boundary point k = (0.5, −0.5, 0). The valence bands are as high at a point near k = (0.51, −0.25, 0.01), to within 0.01 eV. Here k is in the reciprocal axes of the conventional cell."]}, "run_times": {"relaxation_and_ground_state": ["The learned potential PET-MAD, first guess at the structure, which DFT may not use (62 atoms): 47 s on 4 vCPUs (AMD EPYC).", "r²SCAN+rVV10 single point, 2 runs (62 atoms, 18 k-points, spin-polarised): 23 to 30 s each on 16 vCPUs (Intel Xeon).", "r²SCAN+rVV10 relaxation, 5 runs (62 atoms): from 6 s (18 k-points, 2 steps) to 45 s (18 k-points, 16 steps) on 16 vCPUs, summing to 98 s.", "r²SCAN+rVV10 single point with band energies, 3 runs (62 atoms, 18 k-points): from 11 s (bands at 15 k-points) to 20 s (bands at 52 k-points) on 16 vCPUs, summing to 49 s.", "Together these used 56 vCPU-minutes."]}}